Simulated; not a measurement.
{"formula": "PtTeSe4", "space_group": "C2/m", "property": "point defect", "of": {"defect": "Co on Te's site"}, "method": {"name": "HSE06 supercell at one k-point, with the atoms held where r²SCAN+rVV10 left them after a search in PBEsol, and corrected for its size", "program": "VASP 6.6.1, with our DFT code for the band gap and the permittivities, and pydefect 0.10.1 for the correction", "known_error": "Twelve levels of V to Ni in five semiconductors, none an oxide or halide, lay 0.2 eV too near the valence band on average and up to 0.75."}, "notes": ["VASP then ran HSE06 on three of the defect's structures and on the perfect cell, with the atoms held. Those are the states that were stable in r²SCAN or might become so, with any other spin that lay lowest in PBEsol but that neither of the two could hold, and the hybrid hasn't tested any other charge. The valence-band top is the perfect cell's highest level, moved by r²SCAN's step from its k-point to the true top, and the gap of 0.4 eV is HSE06's by our DFT code. These values leave out spin–orbit coupling, which widens the ground state's gap by 0.02 eV.", "Where Co has a partly filled d or f shell, its levels are less sure, since its structures and spins come from semilocal functionals, and a hybrid too can misplace such a shell.", "Only the nearest neighbours are listed, so longer bonds may be left out.", "The remaining notes are on the crystal's structure and ground state.", "Without spin–orbit coupling, a narrow gap in r²SCAN+rVV10 of a compound of Sb, Te, Hg or Tl can be too wide as well as too narrow."], "caution": "Some of these results are doubtful; see the notes after them.", "structure": {"cell": {"a": 12.075, "b": 3.797, "c": 6.588, "beta": 101.02}, "sites": [["Pt", "2a", 0, 0, 0], ["Te", "2d", 0, 0.5, 0.5], ["Se", "4i", 0.1329, 0, 0.3474], ["Se", "4i", 0.3791, 0, 0.0923]], "relaxed_in": "r²SCAN+rVV10", "starting_structure": "a calculated one from the Open Quantum Materials Database"}, "values": {"host_band_gap_eV": 0.43, "stable_charges": [0, -1], "transition_levels": [{"charges": "0/-1", "above_valence_band_eV": null, "below_conduction_band_eV": null}]}, "ground_state": {"method": "r²SCAN+rVV10", "program": "our DFT code", "energy_above_hull_meV_per_atom": 63, "magnetic_order": "none"}, "notes_on_the_results": {"notes": ["Charges from +1 to −3 were calculated, in a supercell of 48 atoms whose images lie 10.1 Å apart. There, at one mean-value k-point, away from Γ, VASP relaxed 27 defect structures with PBEsol, and then, with r²SCAN+rVV10, the best at each charge that the defect held. A relaxation stops, often at its first step in the second functional, once it is predicted to gain under 4 meV more in the first or 8 meV in the second, and that gain is counted. One that runs out of steps may have up to 50 meV left. The size correction (after Kumagai and Oba) uses a static permittivity of 13 to 63 by axis, from our DFT code's perturbation theory with r²SCAN. That functional gives this crystal a direct gap of only 0.40 eV, so the permittivity is a rough one, from a coarse k-mesh that avoids the points of high symmetry.", "A carrier is widely spread in the hybrid. In so small a cell its exchange with itself and the size correction then make its level too deep, so that isn't settled. In our tests such acceptors came out 0.15 to 0.35 eV deeper than measured.", "As the Fermi level rises through the gap, the defect's charge goes from 0 to −1. (0/−1) isn't settled, and came out 0.05 eV above the valence-band top and 0.38 eV below the conduction-band bottom. No positive state was found to be stable in the gap (though the crossing (+1/0) lies only 0.16 eV inside the valence band).", "Counting from the valence-band top, the study from r²SCAN+rVV10's energies, in the same gap, has (0/−1) shallow, under 0.01 eV from the valence-band top by a hydrogen-like model.", "At a charge of −1, it has 6 Se at 2.42 Å, where Te had 6 Se at 2.80 Å. At a charge of 0, with one unpaired electron and 67% of the atoms' spin on eight Se, it has 6 Se at 2.40 to 2.43 Å, where Te had 6 Se at 2.80 Å.", "At a charge of 0 a carrier has a wide orbital, which in so small a cell gains up to 0.11 eV too much by exchange with itself, so it may be bound that much less.", "The remaining notes are on the crystal's structure and ground state.", "The crystal's relaxation began in space group P-1 with 6 atoms in the primitive cell, and ended within 0.03 Å of the higher symmetry of space group C2/m."]}, "run_times": {"this_property": ["Our DFT code, r²SCAN single point, 2 runs (6 atoms): 6 s (72 k-points) and 15 s (288 k-points) on 4 vCPUs (AMD EPYC).", "Our DFT code, r²SCAN single point with band energies (6 atoms, 160 k-points, bands at 390 k-points): 10 s on 16 vCPUs (AMD EPYC).", "Our DFT code, r²SCAN single point with band energies, 2 runs (6 atoms, 160 k-points): 14 s (bands at 91 k-points) and 14 s (bands at 90 k-points) on 4 vCPUs (AMD EPYC).", "Our DFT code, HSE06 single point with band energies, 3 runs (6 atoms, 112 k-points): from 3.0 min (bands at 9 k-points) to 4.0 min (bands at 14 k-points) on 16 vCPUs (AMD EPYC), summing to 10 min.", "Our DFT code, HSE06 single point (6 atoms, 112 k-points): 87 s on 16 vCPUs (AMD EPYC).", "Our DFT code, r²SCAN single point with band energies (6 atoms, 128 k-points, bands at 4 k-points): 10 s on 4 vCPUs (AMD EPYC).", "Our DFT code, r²SCAN DFPT permittivity and Born charges with their ground state (6 atoms, 72 k-points): 91 s on 16 vCPUs (AMD EPYC).", "Our DFT code, r²SCAN DFPT Γ-point phonons with their ground state (6 atoms, 72 k-points): 4.5 min on 16 vCPUs (AMD EPYC).", "pydefect, finite-size charge corrections, 27 runs: 2 to 3 s each on 4 vCPUs, summing to 62 s.", "Its runs, timed or not, include those on the perfect crystal, and the semilocal search for the defect's structures."]}}